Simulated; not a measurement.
{"formula": "CaPd2InGa", "space_group": "P4/nmm", "property": "orbital make-up of the electronic states", "method": {"name": "r²SCAN, with Löwdin's projections of the states", "program": "our DFT code", "known_error": "In our tests on 61 crystals, our DFT code and VASP agreed within 0.05 eV on a centre and 1 point on a share nine times in ten, but another choice of orbitals often changes a share by 10 to 60% of itself, and typically moves a centre by 0.1 eV, or by 0.3 for an early metal's d and 0.7 for a metal's p."}, "notes": ["Our DFT code projects the states on free atoms' orbitals, made orthogonal by Löwdin's method, and our own script averages over energy, so counts and shares are approximate.", "A shell's centre is the mean energy of the middle 80% of its filled states, over all its element's atoms, and its marks are the means around their 10% and 90% points. Its count includes its share of the bonds, so a formally empty shell has one too.", "Energies are from the Fermi level, and states are counted down to −12 eV, or −17 for In 5s, In 5p, Ga 4s and Ga 4p. A shell may have gaps between its marks, so its centre is a mean and needn't be a level. Weight in a distant band can pull a mark far out, and the centre too.", "Densities of states are of both spins, and are converged to about 5%, except beside narrow peaks and in dips. Those at the Fermi level are averaged over about 0.1 eV, so beside a steep edge they take in its tail.", "The rest of the states lies in shells that aren't named, such as most elements' outer s, or in no orbital, as between the atoms. Most metals' empty p shells aren't projected on, so their neighbours' counts and shares take in part of that weight.", "The empty d shell of Ca is projected on for the shares, and not for the counts.", "The d shell of Ca is wide enough to take in part of the neighbours' states, so its weight at the Fermi level can be too high.", "These states are calculated without spin–orbit coupling, which would split In 5p."], "values": {"filled_shells": {"Pd 4d": {"electrons_per_atom": 9.4, "centre_eV": -3.33, "lower_mark_eV": -4.6, "upper_mark_eV": -2.3}, "In 5s": {"electrons_per_atom": 1.2, "centre_eV": -5.77, "lower_mark_eV": -8.4, "upper_mark_eV": -1.3}, "In 5p": {"electrons_per_atom": 2.2, "centre_eV": -3.01, "lower_mark_eV": -6.9, "upper_mark_eV": -0.4}, "Ga 4s": {"electrons_per_atom": 1.3, "centre_eV": -6.67, "lower_mark_eV": -8.2, "upper_mark_eV": -1.6}, "Ga 4p": {"electrons_per_atom": 2.4, "centre_eV": -2.8, "lower_mark_eV": -4.9, "upper_mark_eV": -0.4}}, "states_at_the_fermi_level_per_eV_per_atom": 0.46, "mean_states_per_eV_per_atom_in_ranges_from_the_fermi_level": {"−1.5 to 0 eV": 0.39, "−0.3 to 0 eV": 0.48, "0 to 0.3 eV": 0.46, "0 to 1.5 eV": 0.43}, "shares_at_the_fermi_level_percent": {"In 5p": 24, "Ga 4p": 23, "Pd 4d": 22, "Ca 3d": 15, "Ga 4s": 4, "In 5s": 3, "the rest": 10}, "states_at_the_fermi_level_per_eV_per_atom_of_its_element": {"Ca 3d": 0.34, "Pd 4d": 0.25, "In 5s": 0.064, "In 5p": 0.56, "Ga 4s": 0.082, "Ga 4p": 0.53}}, "structure": {"origin_choice": 2, "cell": {"a": 4.377, "c": 10.643}, "sites": [["Ca", "2c", 0.25, 0.25, 0.2313], ["Pd", "2a", 0.75, 0.25, 0], ["Pd", "2c", 0.25, 0.25, 0.6556], ["In", "2b", 0.75, 0.25, 0.5], ["Ga", "2c", 0.25, 0.25, 0.8851]], "relaxed_in": "r²SCAN", "starting_structure": "a calculated one from the Open Quantum Materials Database"}, "ground_state": {"method": "r²SCAN", "program": "our DFT code", "energy_above_hull_meV_per_atom": 43, "magnetic_order": "none"}, "notes_on_the_results": {"notes": ["Within 1.5 eV of the Fermi level the density of states, per eV and atom and averaged over about 0.1 eV, is highest (0.51) at +0.45 eV. Within 1.5 eV of the Fermi level it is lowest (0.28) at −1.20 eV."]}, "run_times": {"this_property": ["Our DFT code, r²SCAN single point with density of states, 2 runs (10 atoms, 256 k-points, 1,575-point k-mesh for the density of states): 17 to 18 s each on 16 vCPUs (AMD EPYC).", "Of these, the runs added for the analysis of the shells (methods run: r²SCAN) used 4.5 vCPU-minutes.", "Of these, the runs added for the analysis of the Fermi level (methods run: r²SCAN) used 4.8 vCPU-minutes.", "A calculation may also rest on runs that weren't added for it."]}}